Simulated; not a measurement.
{"formula": "Fe2ScTiO6", "space_group": "R3", "property": "magnetic ground state among collinear orders", "method": {"name": "r²SCAN+U (U = 2.5 eV on Fe and 1.4 eV on Ti)", "program": "dft", "known_error": "On oxides and halides with a U in our tests, it told rightly whether a magnet has a net moment or is an antiferromagnet in 158 of 184, missed measured ordered moments by 0.3 μB on average, and gave an order to 10 of 11 that really have none. Its competing phases and elements may have used any of our builds. Put on one zero, their energies agreed within 0.13 meV per atom in nine of ten, but about one magnetic run in fifty ended in another state."}, "notes": ["The moments are spins alone, and a site's is that within a sphere whose radius is about 0.4 of its atom's shortest bond.", "A label such as Fe1 counts that element's sites, in the structure's order.", "In our tests on oxides, the gap in r²SCAN with a U missed measured ones by 0.5 eV on average, and was about as often too wide as too narrow."], "caution": "Some of these results are doubtful; see the notes after them.", "structure": {"cell": {"a": 5.182, "c": 13.82}, "sites": [["Fe", "3a", 0, 0, 0], ["Fe", "3a", 0, 0, 0.4952], ["Sc", "3a", 0, 0, 0.706], ["Ti", "3a", 0, 0, 0.2069], ["O", "9b", 0.0146, 0.3362, 0.2697], ["O", "9b", 0.0487, 0.6751, 0.7713]], "relaxed_in": "r²SCAN+U (U = 2.5 eV on Fe and 1.4 eV on Ti)", "starting_structure": "a calculated one from the Alexandria database"}, "values": {"magnetic_order": "ferrimagnetic", "kind_of_order_is_decided_in_this_method": true, "net_moment_μB_per_formula_unit": 1.0, "magnetisation_T": 0.11, "site_moments_μB": {"Fe1": 3.95, "Fe2": -3.4, "Ti": 0.04, "O1": 0.07, "O2": 0.06}, "list_of_orders": [{"order": "the ground state's order (spins opposed in all of the Fe1–Fe2 pairs at 3.73 Å and all at 3.83 Å)", "energy_meV_per_magnetic_atom": -64}, {"order": "spins opposed in 2/3 of the Fe1–Fe2 pairs at 3.73 Å and 2/3 at 3.83 Å", "energy_meV_per_magnetic_atom": -48}, {"order": "spins opposed in all of the Fe1–Fe2 pairs at 3.73 Å and none at 3.83 Å", "energy_meV_per_magnetic_atom": -40}, {"order": "spins opposed in 2/3 of the Fe1–Fe2 pairs at 3.73 Å and 1/3 at 3.83 Å", "energy_meV_per_magnetic_atom": -37}, {"order": "parallel spins", "energy_meV_per_magnetic_atom": 0}]}, "ground_state": {"method": "r²SCAN+U", "program": "dft", "energy_above_hull_meV_per_atom": 41}, "notes_on_the_results": {"notes": ["By their coarse meshes of k-points, the list's energies can be several meV off.", "Spins are opposed in all of the Fe1–Fe2 pairs at 3.74 Å and in all at 3.82 Å.", "This is the lowest state found from nine collinear starts. The list's distances and energies, per Fe, are from rougher runs with fewer k-points, on the structure relaxed from parallel spins. With the two compared states relaxed and with the full k-points, this state lies 68 meV per Fe below parallel spins. The list leaves out further states, from −35 up.", "The electrons with a U may settle in several states, and this is the lowest that a search found in this cell."]}}